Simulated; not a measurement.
{"formula": "CaCrO(PO4)", "space_group": "C2/c", "property": "altermagnetism and spin splitting", "method": {"name": "r²SCAN+U (U = 1 eV on Cr)", "program": "dft", "known_error": "Its classing of a given order agreed with a second analysis for all 137 antiferromagnets in our tests, so it is as sure as the calculated order and structure."}, "notes": ["The remaining notes are on the crystal's structure and ground state.", "In our tests on oxides, the gap in r²SCAN with a U missed measured ones by 0.5 eV on average, and was about as often too wide as too narrow.", "r²SCAN+U can choose the wrong magnetic order, or give one to a crystal that really has none."], "structure": {"cell": {"a": 6.556, "b": 8.622, "c": 6.942, "beta": 113.75}, "sites": [["Ca", "4e", 0, 0.3284, 0.25], ["Cr", "4a", 0, 0, 0], ["P", "4e", 0, 0.6813, 0.25], ["O", "4e", 0, 0.0785, 0.25], ["O", "8f", 0.1035, 0.2164, 0.6292], ["O", "8f", 0.1741, 0.4265, 0.9106]], "relaxed_in": "r²SCAN+U (U = 1 eV on Cr)", "starting_structure": "a calculated one from the Alexandria database"}, "values": {"is_altermagnet": false, "largest_spin_moment_within_a_sphere_μB": 2.26, "best_other_order_less_best_altermagnet_meV_per_magnetic_atom": -1.8}, "ground_state": {"method": "r²SCAN+U", "program": "dft", "energy_above_hull_meV_per_atom": 65, "magnetic_order": "antiferromagnetic"}, "notes_on_the_results": {"notes": ["In the calculated order, spins are opposed in all of the Cr–Cr pairs at 3.47 Å. The real crystal's pattern can be another.", "It isn't an altermagnet, since a translation takes one spin's atoms to the other's, which makes the two spins' bands the same at every k-point. Of the orders that were searched, the best altermagnet lies 1.8 meV per Cr higher. That compares the best order of each sort on the structure and k-points of the search's rougher runs, and so leaves out what each gains by relaxing."]}}